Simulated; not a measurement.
{"formula": "Hf4Zn", "space_group": "I4/mmm", "property": "plasma frequency and Fermi velocity", "method": {"name": "r²SCAN", "program": "The DFT code and BoltzTraP2 26.3.1", "known_error": "In our tests on 28 metals, its plasma frequencies missed the measured ones by 13% in the median and were mostly too high, most of all in the magnets Fe and FeSn, at 1.7 and 2.6 times the measured."}, "notes": ["BoltzTraP2 interpolated the bands from 456 irreducible k-points. The sums over the Fermi surface are at 300 K, without spin–orbit coupling. The plasma frequency is Drude's, unscreened. All electrons are taken to have one mean free path λ, which isn't calculated. Correlations that make electrons heavier are left out."], "values": {"plasma_frequency_eV": 3.81, "rms_fermi_velocity_1e5_m_per_s": 3.36, "resistivity_times_mean_free_path_1e-16_ohm_m2": 12.8, "lowest_plasma_frequency_eV": 2.49, "highest_plasma_frequency_eV": 4.32, "resistivity_times_mean_free_path_along_best_axis_1e-16_ohm_m2": 10.3, "resistivity_times_mean_free_path_along_worst_axis_1e-16_ohm_m2": 25.0}, "structure": {"cell": {"a": 3.222, "c": 19.998}, "sites": [["Hf", "4e", 0, 0, 0.193], ["Hf", "4e", 0, 0, 0.4118], ["Zn", "2a", 0, 0, 0]], "relaxed_in": "r²SCAN", "starting_structure": "a calculated one from the Alexandria database"}, "ground_state": {"method": "r²SCAN", "program": "dft", "energy_above_hull_meV_per_atom": 42, "magnetic_order": "none"}, "notes_on_the_results": {"notes": ["The plasma frequency is 4.32 eV in the ab plane and 2.49 along c, with a root mean square of 3.81. On their own k-mesh, these sums have 1.02 states per eV and atom at the Fermi level.", "The resistivity times λ is 10.3 × 10⁻¹⁶ Ω m² in the ab plane and 25.0 along c, with a harmonic mean of 12.8."]}, "run_times": {"this_property": ["r²SCAN single point with band energies, 4 runs (5 atoms, 576 k-points): from 24 s (bands at 72 k-points) to 50 s (bands at 320 k-points) on 4 vCPUs (AMD EPYC), summing to 2.2 min.", "r²SCAN single point with band energies (5 atoms, 576 k-points, bands at 456 k-points): 12 s on 16 vCPUs (Intel Xeon).", "BoltzTraP2, band interpolation and Boltzmann transport, 3 runs (5 atoms): from 3 s (5 bands, 72 irreducible k-points) to 5 s (6 bands, 456 irreducible k-points) on 4 vCPUs (AMD EPYC), summing to 12 s.", "Together these used 13 vCPU-minutes."]}}